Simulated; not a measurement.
{"formula": "C4H8N2O3", "space_group": "P2_1", "property": "effective masses", "method": {"name": "r²SCAN+rVV10 without spin–orbit coupling or phonons, as the bare bands' conductivity masses, averaged over each edge's carriers at 300 K", "program": "The DFT code and BoltzTraP2 26.3.1", "known_error": "We have no test on crystals of molecules or on bands as narrow as its electrons', whose masses depend strongly on the functional, and whose real carriers often hop as small polarons."}, "notes": ["A carrier's mass is the harmonic mean over directions.", "The distance to the next band is the least at one k-point, among the states within 0.1 eV of the edge.", "Coordinates of k are in the reciprocal axes of the conventional cell.", "The remaining notes are on the crystal's structure and ground state.", "In a crystal of molecules, the gap in r²SCAN+rVV10 was typically 35 to 45% narrower than by G₀W₀ in our tests."], "values": {"electron_mass_mₑ": 3.1, "electron_masses_by_direction_mₑ": {"at 17° from c": 1.8, "along b": 4.5, "at 17° from the normal to the bc plane": 5.9}, "electron_density_of_states_mass_mₑ": 4.3, "effective_density_of_conduction_states_at_300_K_per_cm3": 2.3e+20, "conduction_bottom_at": "Γ", "distance_to_the_next_conduction_band_eV": 0.1, "hole_mass_mₑ": 2.9, "hole_masses_by_direction_mₑ": {"at 11° from [10−1]": 1.3, "at 21° from the normal to the bc plane": 7.7, "along b": 8.4}, "hole_density_of_states_mass_mₑ": 4.1, "effective_density_of_valence_states_at_300_K_per_cm3": 2.1e+20, "valence_top_at": "zone-boundary point k = (0, 0, 0.5)", "distance_to_the_next_valence_band_eV": 0.0}, "structure": {"cell": {"a": 5.038, "b": 6.543, "c": 8.015, "beta": 92.13}, "sites": [["C", "2a", 0.065, 0, 0.4807], ["C", "2a", 0.1741, 0.0417, 0.3079], ["C", "2a", 0.2577, 0.8409, 0.2268], ["C", "2a", 0.3246, 0.8736, 0.0464], ["H", "2a", 0.0178, 0.1145, 0.2312], ["H", "2a", 0.0689, 0.4051, 0.0192], ["H", "2a", 0.0903, 0.7353, 0.2332], ["H", "2a", 0.1518, 0.9458, 0.818], ["H", "2a", 0.3455, 0.311, 0.394], ["H", "2a", 0.429, 0.7746, 0.2943], ["H", "2a", 0.4328, 0.6164, 0.6223], ["H", "2a", 0.4441, 0.2442, 0.2057], ["O", "2a", 0.1834, 0.4753, 0.5174], ["O", "2a", 0.2264, 0.9886, 0.602], ["O", "2a", 0.4418, 0.3697, -0.0005], ["N", "2a", 0.1199, 0.9104, 0.9408], ["N", "2a", 0.4006, 0.186, 0.3216]], "relaxed_in": "r²SCAN+rVV10", "starting_structure": "a measured one from the Crystallography Open Database"}, "ground_state": {"method": "r²SCAN+rVV10", "program": "dft", "energy_above_hull_meV_per_atom": 95, "magnetic_order": "none"}, "run_times": {"this_property": ["r²SCAN+rVV10 single point with band energies, 6 runs (34 atoms, 40 k-points): from 7 s (bands at 1 k-point) to 26 s (bands at 320 k-points) on 16 vCPUs (AMD EPYC), summing to 1.7 min.", "BoltzTraP2, band interpolation and Boltzmann transport (34 atoms, 6 bands, 581 irreducible k-points): 5 s on 4 vCPUs (AMD EPYC).", "Together these used 28 vCPU-minutes."]}}